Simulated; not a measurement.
{"formula": "PbTiO3", "space_group": "P4mm", "property": "a dopant's or impurity's charge states, levels and formation energy", "of": {"defect": "P on Pb's site"}, "series": ["Guests on Pb's site in PbTiO3 (P4mm)", "P on Pb's site in different crystals"], "results": {"r²SCAN": {"method": {"name": "r²SCAN supercell at one k-point, searched from several starting structures in PBEsol, corrected for its size, and set against HSE06's band edges, with the energies of the states that are stable or nearly so from a larger supercell of 115 atoms", "program": "VASP 6.6.1 for the supercells and the alignment of the band edges, and our DFT code for the host's permittivities, gap in HSE06 and competing phases, with our own scripts for the search, the relaxations and the size correction", "known_error": "As it's run here, 16 levels of single donors were 0.12 eV from measured ones on average, or 39% of their mean depth. It gave no value for 4 more, which may be the harder ones. The tests of the method as it's run here weren't blind: the calculation, and our rules for which values count, were refined after results on those cases had been seen, though nothing was fitted to them. With earlier builds and no larger supercell, a blind test missed our pass mark on 20 donors, whose depths were 0.15 eV from measured ones on average (75% of the mean depth). Formation energies were checked only for 8 interstitial 3d metals in Si, and were 0.43 eV (16%) from measured ones on average, and mostly too low.", "formation_energies": "They are VASP's, all lowered by 0.01 eV, which is our DFT code's difference from it on single points at a charge of +1, each with its own elements. That is because VASP's PAW files here are lighter."}, "values": {"host_band_gap_in_HSE06_eV": 3.06, "stable_charges": [3, 1, 0], "further_charges_may_be_stable": true, "transition_levels": [{"charges": "+3/+1", "above_valence_band_eV": 1.36, "below_conduction_band_eV": 1.69}, {"charges": "+1/0", "rests_on": "the carrier's orbital in the distorted cell without it, which avoids self-interaction", "above_valence_band_eV": 2.81, "below_conduction_band_eV": 0.24}], "formation_energy_with_fermi_level_at_valence_band_top_eV": {"+3": -0.95, "+2": 0.61, "+1": 1.78, "0": 4.59, "-1": 8.23}, "formation_energy_with_fermi_level_in_mid_gap_eV": 3.31, "growth_for_these_energies": {"favours_the_defect": "most", "chemical_potentials_from_elements_at_0_K_eV": {"P": -2.64, "Pb": 0.0}, "in_equilibrium_with": ["elemental Pb", "solid Pb₃(PO₄)₂ from the Materials Project", "solid PbTi₃O₇ from the Materials Project"]}, "unpaired_electrons": {"+3": 0, "+1": 0, "0": 1}, "capture_of_a_carrier": {"charge_before": 2, "captures": "hole", "zero_phonon_line_eV": 1.56, "relaxation_energy_eV": null, "mean_phonon_energy_meV": null, "huang_rhys_factor": null, "classical_barrier_to_nonradiative_capture_eV": null, "emission_peak_if_radiative_eV": null, "emission_width_at_300_K_eV": null}}, "bader_charges": {"method": "Bader's partition of r²SCAN's density in our DFT code, on VASP's structures and spins, in units of e. They are usually much smaller than formal charges.", "by_the_cell's_charge": {"+3": {"guest": 3.84, "atom_that_it_replaces": 1.43, "nearest_neighbours": [{"element": "O", "count": 4, "mean_charge": -1.5, "in_the_perfect_crystal": -1.22}]}, "+1": {"guest": 2.3, "atom_that_it_replaces": 1.43, "nearest_neighbours": [{"element": "O", "count": 3, "mean_charge": -1.45, "in_the_perfect_crystal": -1.24}]}}}, "second_code": {"method": "Our DFT code repeated the stable states in r²SCAN as single points on VASP's structures and spins, with its own PAW files and its own energies of the elements. It then searched each for a lower electronic state, with the spin free and the atoms held. The structures, the band edges, any change in a larger supercell and any hydrogen-like estimate are taken from the first calculation, so those aren't checked. For a localised carrier only the closed shell at its structure was repeated, since its energy is taken from that.", "levels_above_valence_band": {"(+3/+1)": {"VASP_eV": 1.36, "dft_eV": 1.36, "difference_as_percent_of_the_gap": 0.0}, "(+1/0)": {"VASP_eV": 2.81, "dft_eV": 2.85, "difference_as_percent_of_the_gap": 1.3}}, "formation_energy_from_the_elements_in_mid_gap": {"VASP_eV": 0.67, "dft_eV": 0.67, "difference_as_percent": -0.9}, "search_by_charge": {"+3": "It found no state more than 0.05 eV lower.", "+1": "It found no state more than 0.05 eV lower."}}}, "HSE06": {"method": {"name": "HSE06 supercell at one k-point, with the atoms relaxed from where r²SCAN left them after a search in PBEsol, and corrected for its size, with r²SCAN's changes of energy in a larger supercell of 115 atoms", "program": "Our DFT code, after the semilocal runs in VASP 6.6.1, with our own scripts for the search, the relaxations and the size correction", "known_error": "As it's run here, 19 levels of single donors were 0.10 eV from measured ones on average, or 32% of their mean depth. It gave no value for 1 more, which may be the harder ones. The tests of the method as it's run here weren't blind: the calculation, and our rules for which values count, were refined after results on those cases had been seen, though nothing was fitted to them. With an earlier build of VASP, no larger supercell and the atoms held, a blind test missed our pass mark on 20 donors, whose depths were 0.13 eV from measured ones on average (59% of the mean depth)."}, "values": {"host_band_gap_eV": 3.12, "stable_charges": [3, 1, 0], "further_charges_may_be_stable": true, "transition_levels": [{"charges": "+3/+1", "above_valence_band_eV": 1.45, "below_conduction_band_eV": 1.67}, {"charges": "+1/0", "above_valence_band_eV": 2.76, "below_conduction_band_eV": 0.35}]}}, "DD-RSH-CAM": {"method": {"name": "DD-RSH-CAM supercell at one k-point, with the atoms relaxed from where r²SCAN left them after a search in PBEsol, and corrected for its size, with r²SCAN's changes of energy in a larger supercell of 115 atoms", "program": "Our DFT code, after the semilocal runs in VASP 6.6.1, with our own scripts for the search, the relaxations and the size correction", "known_error": "As it's run here, 20 levels of single donors were 0.15 eV from measured ones on average, or 50% of their mean depth, and mostly too deep. The tests of the method as it's run here weren't blind: the calculation, and our rules for which values count, were refined after results on those cases had been seen, though nothing was fitted to them. With an earlier build of VASP, no larger supercell and the atoms held, a blind test missed our pass mark on 17 donors, whose depths were 0.19 eV from measured ones on average (79% of the mean depth)."}, "values": {"host_band_gap_eV": 3.86, "stable_charges": [3, 1, 0], "further_charges_may_be_stable": true, "transition_levels": [{"charges": "+3/+1", "above_valence_band_eV": 1.85, "below_conduction_band_eV": 2.01}, {"charges": "+1/0", "above_valence_band_eV": 2.81, "below_conduction_band_eV": 1.05}]}}}, "agreement": "The functionals r²SCAN, HSE06 and DD-RSH-CAM agree that this defect can turn positive (a donor level), and that it is stable at a charge of +3, +1 and 0. A level counts here however deep it is, and needn't dope the crystal. Further charges may be stable in each. Of the levels that can be compared, (+1/0) differs most: r²SCAN, HSE06 and DD-RSH-CAM put it 92%, 88% and 73% of the way up their gaps, and differ by 19% of the gap. These results aren't independent: the hybrids start from r²SCAN's structures and spins, or from each other's, and try no other charge, and r²SCAN takes HSE06's band edges.", "formation_energy_from_the_elements_in_mid_gap": {"about": "The guest comes from its element at 0 K, and any atom that it replaces returns to its own, so no compound limits their chemical potentials. The Fermi level is in the middle of HSE06's gap, and each method has its own lowest charge there. The elements have r²SCAN's structures and magnetic orders in each method, but for weak moments and moves worth under 0.05 eV, and any change that r²SCAN found in a larger supercell is added in each. Unless it's noted otherwise, the r²SCAN and rev-vdW-DF2 values are VASP's, shifted by our DFT code's difference from it on single points in r²SCAN. The HSE06 value comes from the same code and supercells as its levels, with no dispersion forces. The rev-vdW-DF2 value comes from single points in VASP on r²SCAN's structures and spins, at each charge within 0.5 eV of the lowest in r²SCAN. HSE06's and rev-vdW-DF2's formation energies haven't been checked against measurements.", "r²SCAN": {"program": "VASP, shifted towards our DFT code", "charge": 1, "energy_eV": 0.67}, "HSE06": {"program": "our DFT code", "charge": 1, "energy_eV": 0.2, "by_charge_with_fermi_level_at_valence_band_top_eV": {"+3": -4.25, "+1": -1.36, "0": 1.41}}, "rev-vdW-DF2": {"program": "VASP, shifted towards our DFT code", "charge": 1, "energy_eV": 0.66}, "agreement": {"on_the_sign": "they agree", "spread_eV": 0.47, "spread_as_percent_of_the_mean_size": 92}}, "explaining_quantities": {"about": "These are for the first supercell, and the charges that came out stable, except those whose energy is only an estimate. Each functional relaxes from the last one's structure, and stops once it's predicted to gain under 8 meV more (16 in r²SCAN, after its first step), so distances may be a few hundredths of an Å off its own minimum, or still the last one's. One k-point can split bonds that should be equal, by as much as 6% for a soft centre in a narrow gap, and so a splitting of that size doesn't show a real distortion. A guest's move off its site may be false too. Orbitals are Kohn–Sham ones at the supercell's one k-point, which misses the band edges, and count from that functional's own valence-band top with no correction for the cell's charge, so they aren't transition levels. The nearest atoms needn't all be bonded.", "host_band_edges_on_r²SCAN's_structure_with_the_mean_potentials_aligned": {"r²SCAN": {"valence_band_top_eV": 0.0, "conduction_band_bottom_eV": 2.14}, "HSE06": {"valence_band_top_eV": -0.37, "conduction_band_bottom_eV": 2.69}}, "host_static_permittivity_in_r²SCAN_principal_values": [16.8, 52.2, 52.2], "r²SCAN": {"moments_and_shares": "within VASP's atomic spheres", "nearest_atoms_of_the_replaced_atom_Å": {"O": [2.48, 2.49, 2.49, 2.49, 2.8, 2.8, 2.81, 2.81]}, "by_charge": {"+3": {"nearest_atoms_Å": {"O": [1.45, 1.58, 1.59, 1.6, 3.15, 3.24, 3.25], "Ti": [2.71]}, "guest_off_its_site_Å": 1.02, "largest_move_of_a_host_atom_Å": 2.41, "the_cell's_moment_μB": 0, "highest_filled_orbital": {"eV": -0.49, "percent_on_the_guest": 0}, "lowest_empty_orbital": {"eV": 2.11, "percent_on_the_guest": 0}}, "+1": {"nearest_atoms_Å": {"O": [1.66, 1.66, 1.69, 3.01, 3.03, 3.07, 3.1], "Ti": [2.74]}, "guest_off_its_site_Å": 0.89, "largest_move_of_a_host_atom_Å": 0.44, "the_cell's_moment_μB": 0, "highest_filled_orbital": {"eV": -0.44, "percent_on_the_guest": 21}, "lowest_empty_orbital": {"eV": 2.11, "percent_on_the_guest": 0}}, "0": {"nearest_atoms_Å": {"O": [1.66, 1.66, 1.7, 2.99, 3.01, 3.05, 3.09], "Ti": [2.75]}, "guest_off_its_site_Å": 0.89, "largest_move_of_a_host_atom_Å": 0.44, "percent_of_the_trapped_carrier_on_the_guest": 0}}}, "HSE06": {"moments_and_shares": "Hirshfeld's and Voronoi's, in our DFT code", "nearest_atoms_of_the_replaced_atom_Å": {"O": [2.46, 2.46, 2.46, 2.46, 2.82, 2.82, 2.82, 2.82]}, "by_charge": {"+3": {"nearest_atoms_Å": {"O": [1.45, 1.58, 1.59, 1.61, 3.16, 3.24], "Ti": [2.7, 3.25]}, "guest_off_its_site_Å": 1.02, "largest_move_of_a_host_atom_Å": 2.42, "the_cell's_moment_μB": 0, "highest_filled_orbital": {"eV": -0.55, "percent_on_the_guest": 0}, "lowest_empty_orbital": {"eV": 3.07, "percent_on_the_guest": 0}}, "+1": {"nearest_atoms_Å": {"O": [1.64, 1.65, 1.71, 3.0, 3.02, 3.08, 3.11], "Ti": [2.75]}, "guest_off_its_site_Å": 0.88, "largest_move_of_a_host_atom_Å": 0.45, "the_cell's_moment_μB": 0, "highest_filled_orbital": {"eV": -0.51, "percent_on_the_guest": 18}, "lowest_empty_orbital": {"eV": 3.12, "percent_on_the_guest": 0}}, "0": {"nearest_atoms_Å": {"O": [1.64, 1.64, 1.7, 2.99, 3.02, 3.07, 3.11], "Ti": [2.76]}, "guest_off_its_site_Å": 0.88, "largest_move_of_a_host_atom_Å": 0.45, "the_cell's_moment_μB": 1, "moment_on_the_guest_μB": 0.01, "highest_filled_orbital": {"eV": 1.77, "percent_on_the_guest": 1}, "lowest_empty_orbital": {"eV": 3.16, "percent_on_the_guest": 0}}}}, "DD-RSH-CAM": {"moments_and_shares": "Hirshfeld's and Voronoi's, in our DFT code", "nearest_atoms_of_the_replaced_atom_Å": {"O": [2.45, 2.45, 2.45, 2.45, 2.83, 2.83, 2.83, 2.83]}, "by_charge": {"+3": {"nearest_atoms_Å": {"O": [1.44, 1.57, 1.58, 1.59, 3.17, 3.24], "Ti": [2.71, 3.23]}, "guest_off_its_site_Å": 1.03, "largest_move_of_a_host_atom_Å": 2.43, "the_cell's_moment_μB": 0, "highest_filled_orbital": {"eV": -0.54, "percent_on_the_guest": 0}, "lowest_empty_orbital": {"eV": 3.81, "percent_on_the_guest": 0}}, "+1": {"nearest_atoms_Å": {"O": [1.63, 1.63, 1.68, 3.01, 3.04, 3.09, 3.13], "Ti": [2.75]}, "guest_off_its_site_Å": 0.89, "largest_move_of_a_host_atom_Å": 0.46, "the_cell's_moment_μB": 0, "highest_filled_orbital": {"eV": -0.48, "percent_on_the_guest": 23}, "lowest_empty_orbital": {"eV": 3.85, "percent_on_the_guest": 0}}, "0": {"nearest_atoms_Å": {"O": [1.63, 1.63, 1.68, 3.0, 3.04, 3.08, 3.13], "Ti": [2.77]}, "guest_off_its_site_Å": 0.88, "largest_move_of_a_host_atom_Å": 0.46, "the_cell's_moment_μB": 1, "moment_on_the_guest_μB": 0.01, "highest_filled_orbital": {"eV": 1.01, "percent_on_the_guest": 1}, "lowest_empty_orbital": {"eV": 3.89, "percent_on_the_guest": 0}}}}}, "structure": {"host": {"relaxed_in": "r²SCAN", "relaxed_by": "our DFT code", "cell": {"a": 3.842, "c": 4.483}, "sites": [["Pb", "1a", 0, 0, 0], ["Ti", "1b", 0.5, 0.5, 0.4515], ["O", "1b", 0.5, 0.5, 0.8398], ["O", "2c", 0.5, 0, 0.3487]], "starting_structure": "a measured one from the Crystallography Open Database"}, "defect_in_r²SCAN": {"supercell_vectors_Å": [[7.685, -3.842, 4.483], [3.842, 7.685, -4.483], [-3.842, 7.685, 4.483]], "the_16_nearest_atoms_from_the_guest_by_charge_Å": {"+3": [["O", -0.72, 0.99, -0.78], ["O", -0.68, -1.05, 0.97], ["O", 1.02, 0.57, 1.08], ["O", 0.92, -0.96, -0.88], ["Ti", 1.3, -1.44, 1.89], ["O", -0.77, 2.62, 1.57], ["O", -2.81, 0.63, 1.49], ["O", -2.83, -1.33, -0.87], ["Ti", 1.09, -1.22, -2.84], ["Pb", -0.68, -3.26, -0.43], ["Pb", 3.3, 0.61, -0.28], ["Ti", 1.11, 2.59, 1.88], ["O", -0.8, -1.29, -3.12], ["Ti", -2.74, -1.29, 1.7], ["O", 1.16, 0.6, -3.28], ["O", 3.07, -1.27, 1.46]], "+1": [["O", -0.52, -1.17, 1.06], ["O", 1.16, 0.53, 1.07], ["O", 1.03, -1.01, -0.89], ["Ti", 1.46, -1.45, 1.81], ["O", -2.58, 0.61, 1.41], ["O", -0.61, 2.63, 1.37], ["O", -2.58, -1.37, -0.93], ["O", 1.41, 2.59, -0.93], ["Ti", 1.27, -1.26, -2.76], ["Ti", -2.55, -1.3, 1.71], ["Ti", 1.28, 2.59, 1.67], ["Pb", 3.41, 0.65, -0.33], ["O", -0.61, -1.27, -3.19], ["Pb", -0.65, -3.41, -0.38], ["O", 1.33, 0.61, -3.21], ["O", 1.28, -3.24, 1.35]], "0": [["O", -0.53, -1.17, 1.05], ["O", 1.16, 0.55, 1.06], ["O", 1.03, -1.01, -0.89], ["Ti", 1.41, -1.4, 1.9], ["O", -2.58, 0.61, 1.38], ["O", -0.62, 2.62, 1.35], ["O", -2.58, -1.35, -0.93], ["O", 1.38, 2.6, -0.96], ["Ti", 1.26, -1.26, -2.77], ["Ti", -2.55, -1.29, 1.68], ["Ti", 1.27, 2.58, 1.66], ["Pb", 3.41, 0.62, -0.32], ["O", -0.61, -1.29, -3.2], ["Pb", -0.62, -3.43, -0.37], ["O", 1.31, 0.6, -3.23], ["O", 1.3, -3.3, 1.32]]}}}, "notes": {"on all the methods": ["Charges from +3 to −1 were calculated, in a supercell of 60 atoms whose images lie 9.7 Å apart. There, at one mean-value k-point, away from Γ, VASP relaxed 54 defect structures with PBEsol, and then, with r²SCAN, the best at each charge that the defect held. A relaxation stops, often at its first step in the second functional, once it is predicted to gain under 4 meV more in the first or 8 meV in the second (16 after its first step), and that gain is counted. One that runs out of steps may have up to 50 meV left. The size correction (after Kumagai and Oba) uses a static permittivity of 17 to 52 by axis. Of the structures in PBEsol, 28 began from random distortions, at charges of +3, +2 and +1, and one of these came to no usable end. Where PBEsol left other forms near the best there, the lowest few were relaxed in r²SCAN too. Last, five in PBEsol began from the best structure of a nearby charge. That stage found no clearly lower state that is counted.", "Only the nearest neighbours are listed, so longer bonds may be left out.", "Every value leaves out spin–orbit coupling, which in r²SCAN narrows the host's gap by 0.02 eV (1%).", "The host was relaxed with its symmetry kept. On a coarser k-mesh that both codes took, VASP's gap with the supercell's PAW files differs from our DFT code's in HSE06 by −0.065 eV (−2.1%), and in DD-RSH-CAM by −0.062 eV (−1.7%). The conduction-band bottom is set by our DFT code's gap, so depths below it from VASP's cells would change by as much against VASP's own.", "DD-RSH-CAM's share of exact exchange comes from the electronic permittivity in r²SCAN, and wasn't made self-consistent. Fitted to the screening in the random-phase approximation on r²SCAN's bands, its inverse range is 1.40 Å⁻¹.", "The search can still miss a lower structure. In 91 settled defects of a random sample, twelve further random starting structures at each charge that they held lowered the least energy at some Fermi level by over 0.1 eV in 11, in r²SCAN's first supercell. The median of those falls was 0.4 eV (17% of the gap), and the largest 1.9 eV. Counting unstable charges too, 27 of 424 states fell by over 0.1 eV. This record's values include no such further random structures.", "To scale any error here, 0.1 eV is 3.3% of this crystal's gap in HSE06. The tests and other runs of ours that the methods' notes cite mostly used earlier builds of the programs."], "on r²SCAN": ["Aligned by the mean electrostatic potential, HSE06's valence-band top lies 0.37 eV below r²SCAN's, and its conduction-band bottom 0.55 eV above r²SCAN's, whose gap is 2.14 eV with the supercell's settings. Unless it is said below, a deep level stays put while those edges move, so its depth changes by that edge's shift.", "With r²SCAN, VASP also relaxed the states that are stable or nearly so in a larger supercell, of 115 atoms whose images lie 12.2 Å apart, and corrected them likewise. That changed their energies by −0.10 eV at +3, −0.12 eV at +2, −0.04 eV at +1 and −0.07 eV at 0 with the electron trapped. The results include those changes, while the structures and the relaxation that follows a capture are the first cell's. Any other charge takes the change of the nearest one that was repeated without a trapped carrier. Counting from the valence-band top, the first cell alone gave (+3/+1) at 1.33 eV; (+1/0) at 2.84 eV.", "The level (+3/+1) takes more than one electron at once (negative U), and there the charge +2 lies 0.19 eV higher. At the level (+1/0) the electron is localised on a single Ti (one with 6 O neighbours), though it is at the point of spreading. Its energy is taken from the orbital that it fills, in the distorted cell with that orbital empty, since r²SCAN would spread it out, and moves with the conduction-band bottom from r²SCAN to HSE06. It isn't known whether the defect can turn negative, since no starting structure put a second electron into the first one's distortion.", "At a charge of +1, it has 3 O at 1.66 to 1.69 Å, where Pb had 8 O at 2.48 to 2.81 Å (of which 5 O are now 3.01 to 3.76 Å away), and lies 0.9 Å off the site. At a charge of +3, it has 4 O at 1.45 to 1.60 Å, where Pb had 8 O at 2.48 to 2.81 Å (of which 4 O are now 3.15 to 3.99 Å away), and lies 1.0 Å off the site, and one O atom has moved 2.4 Å towards the defect's site. At a charge of 0 the defect has the localised electron. 74% of its orbital is on one Ti. The Ti's 6 bonds to O, of 1.75 to 2.76 Å, lengthen by between 0.00 and 0.14 Å.", "At a charge of −1 it or the atoms near it can rearrange, but the best such structure that was found misses being stable by 0.58 eV where it comes nearest: it has 2 O at 1.68 to 1.73 Å, where Pb had 8 O at 2.48 to 2.81 Å (of which 6 O are now 2.91 to 3.81 Å away), and lies 1.1 Å off the site.", "At a charge of +2 the defect can capture a hole from the valence-band top, which frees 1.56 eV. The atoms then rearrange, by 16.6 amu^½ Å in mass-weighted distance. An atom moves by 1.5 Å or more, even to the nearest copy of the final structure. Any error in HSE06's gap passes into these energies. This capture is at the level (+3/+2), 1.56 eV above the valence-band top and 1.50 eV below the conduction-band bottom. That isn't among the levels above, since the state at a charge of +2 misses being stable by 0.19 eV where it comes nearest. In that state, with one unpaired electron and 50% of the atoms' spin on one P, it has 4 O at 1.67 Å, where Pb had 8 O at 2.48 to 2.81 Å (of which 4 O are now 3.30 Å away), and lies 1.1 Å off the site. With the atoms held, the captured hole's level lies near its band as the supercell's own run has that, which needn't be at the edge from which these energies count. So it may be mixed with that band's states, which would weaken the forces, and the relaxation energy, the phonons' energy, the Huang–Rhys factor, the barrier and any emission aren't settled. One pair of parabolas doesn't describe so long a move, so the phonons' energy, the Huang–Rhys factor and the barrier can't be trusted. In our tests of an earlier version of this method in GaN, emission peaks were 0.15 to 0.9 eV too low, or 4 to 26% of its gap.", "O₂ is taken as no richer than at 1000 K and 1 bar, and all else is at 0 K. With the Fermi level less than 0.32 eV above the valence-band top its energy is below zero, so it would form until it had pushed the Fermi level back.", "In such a compound of Pb and Ti, HSE06's gap may be too wide as well as too narrow, and the levels' depths err with it. The edges' error also passes into the formation energies of charged states, and of those with a shallow or localised carrier.", "The chemical potentials rest on energies at 0 K in r²SCAN, by our DFT code, of the elements, the host and any competing phases, each relaxed within its symmetry and searched for lower magnetic states in small cells. Those phases were picked from lists of known and predicted crystals by earlier calculations and learned potentials' estimates, so one may have been missed. Unmeasured cells that seem to be only the host with a little of the guest weren't counted."], "on HSE06": ["Our DFT code then relaxed the perfect cell and five of the defect's structures in HSE06, on the same lattice. The perfect cell's atoms moved by up to 0.04 Å, which gained 0.22 eV, and the defect's structures were given the same moves beforehand. The valence-band top and the gap of 3.12 eV are HSE06's by our DFT code for the crystal's own cell, whose atoms were relaxed likewise, but on a k-mesh and with its symmetry kept. That widened the gap by 0.06 eV.", "At each structure's end our DFT code searched for a lower electronic state, with the net spin free. The atoms were held in that search, so it can miss a state that is lower only once they have moved. For the states that count it found none more than 0.03 eV lower.", "With r²SCAN, VASP also relaxed the states that are stable or nearly so in a larger supercell, of 115 atoms whose images lie 12.2 Å apart, and corrected them likewise. That changed their energies by −0.10 eV at +3, −0.12 eV at +2, −0.04 eV at +1 and −0.07 eV at 0. HSE06 wasn't run in that cell, and its energies at those charges are given the same changes. Any other charge takes the change of the nearest one that was repeated without a trapped carrier. Where its own electron is spread and not trapped, that state takes the change of the one without it.", "As the Fermi level rises through the gap, the defect's charge goes from +3 to +1, then 0. (+3/+1) lies 1.45 eV above the valence-band top and 1.67 eV below the conduction-band bottom. It takes more than one electron at once (negative U), and there the charge +2 lies 0.13 eV higher. (+1/0) lies 2.76 eV above the valence-band top and 0.35 eV below the conduction-band bottom. No negative state was found to be stable in the gap (but no starting structure put a second electron into the first one's distortion).", "Counting from the valence-band top, the study from r²SCAN's energies, in HSE06's gap of 3.06 eV on r²SCAN's structure, has (+3/+1) at 1.36 eV; (+1/0) at 2.81 eV. That study's energy at a charge of 0 isn't plain r²SCAN's, whose self-interaction tends to spread a carrier. The trapped electron's energy is taken from its orbital, as calculated in the same structure without that carrier.", "At a charge of +1, it has 3 O at 1.64 to 1.71 Å, where Pb had 8 O at 2.45 to 2.83 Å (of which 5 O are now 3.00 to 3.76 Å away), and lies 0.9 Å off the site. At a charge of 0, with one unpaired electron and 80% of the atoms' spin on one Ti, it has 3 O at 1.64 to 1.70 Å, where Pb had 8 O at 2.45 to 2.83 Å (of which 5 O are now 2.99 to 3.79 Å away), and lies 0.9 Å off the site. At a charge of +3, it has 4 O at 1.45 to 1.61 Å, where Pb had 8 O at 2.45 to 2.83 Å (of which 4 O are now 3.16 to 4.01 Å away), and lies 1.0 Å off the site, and one O atom has moved 2.4 Å towards the defect's site.", "The defect's own relaxation in HSE06 gained 0.15 eV at +3, 0.03 eV at +2, 0.06 eV at +1, 0.09 eV at 0 and 0.14 eV at −1.", "The following capture's numbers are only for information, and aren't settled, since one of its two states isn't counted as stable. At a charge of +2 the defect can capture a hole from the valence-band top, which frees 1.58 eV. The atoms then rearrange, by 16.5 amu^½ Å in mass-weighted distance, and give 2.31 eV to phonons, which is more than that, so it gives off no light. Of that relaxation, 0.68 eV is the correction for the cell's size, mostly for the ions' polarisation beyond it. The motion and its forces are only those within the cell. An atom moves by 1.5 Å or more, even to the nearest copy of the final structure. By the forces that set off that motion, the phonons' mean energy is 57 meV, and so the Huang–Rhys factor is 41. The two states' parabolas cross 0.06 eV up, which is the classical barrier to capture without light. Any error in HSE06's gap passes into these energies. This capture is at the level (+3/+2), 1.58 eV above the valence-band top and 1.54 eV below the conduction-band bottom. That isn't among the levels above, since the state at a charge of +2 misses being stable by 0.13 eV where it comes nearest. In that state, with one unpaired electron and 57% of the atoms' spin on one P, it has 4 O at 1.67 Å, where Pb had 8 O at 2.45 to 2.83 Å (of which 4 O are now 3.34 Å away), and lies 1.1 Å off the site.", "In such a compound of Pb and Ti, HSE06's gap may be too wide as well as too narrow, and the levels' depths err with it."], "on DD-RSH-CAM": ["Our DFT code then relaxed the perfect cell and five of the defect's structures in DD-RSH-CAM, on the same lattice. The perfect cell's atoms moved by up to 0.05 Å, which gained 0.43 eV, and the defect's structures were given the same moves beforehand. The valence-band top and the gap of 3.86 eV are DD-RSH-CAM's by our DFT code for the crystal's own cell, whose atoms were relaxed likewise, but on a k-mesh and with its symmetry kept. That widened the gap by 0.10 eV. DD-RSH-CAM's share of exact exchange falls from 100% at short range to 17% at long range, which is the inverse of the crystal's electronic permittivity, and is half way between at 0.3 Å. Where a band edge is made of d levels whose shell isn't full, DD-RSH-CAM's gap can be far too wide: by 1 to 3 eV in the monoxides from MnO to NiO (Liu et al., 2020, J. Phys.: Condens. Matter 32, 015502). In our tests it is 0.7 eV too wide in TiO₂, whose shell is empty, and in LiCoO₂, whose cobalt has no moment, it is 6.5 eV where HSE06 gives 4.2.", "At each structure's end our DFT code searched for a lower electronic state, with the net spin free. The atoms were held in that search, so it can miss a state that is lower only once they have moved. For the states that count it found none more than 0.03 eV lower.", "With r²SCAN, VASP also relaxed the states that are stable or nearly so in a larger supercell, of 115 atoms whose images lie 12.2 Å apart, and corrected them likewise. That changed their energies by −0.10 eV at +3, −0.12 eV at +2, −0.04 eV at +1 and −0.07 eV at 0. DD-RSH-CAM wasn't run in that cell, and its energies at those charges are given the same changes. Any other charge takes the change of the nearest one that was repeated without a trapped carrier. Where its own electron is spread and not trapped, that state takes the change of the one without it.", "As the Fermi level rises through the gap, the defect's charge goes from +3 to +1, then 0. (+3/+1) lies 1.85 eV above the valence-band top and 2.01 eV below the conduction-band bottom. It takes more than one electron at once (negative U), and there the charge +2 lies 0.26 eV higher. (+1/0) lies 2.81 eV above the valence-band top and 1.05 eV below the conduction-band bottom. No negative state was found to be stable in the gap (but no starting structure put a second electron into the first one's distortion).", "Counting from the valence-band top, the study from r²SCAN's energies, in HSE06's gap of 3.1 eV, has (+3/+1) at 1.36 eV; (+1/0) at 2.81 eV. That puts (+3/+1) 1.69 eV and (+1/0) 0.24 eV below HSE06's conduction-band bottom. That study's energy at a charge of 0 isn't plain r²SCAN's, whose self-interaction tends to spread a carrier. The trapped electron's energy is taken from its orbital, as calculated in the same structure without that carrier.", "At a charge of +1, it has 3 O at 1.63 to 1.68 Å, where Pb had 8 O at 2.44 to 2.84 Å (of which 5 O are now 3.01 to 3.79 Å away), and lies 0.9 Å off the site. At a charge of 0, with one unpaired electron and 84% of the atoms' spin on one Ti, it has 3 O at 1.63 to 1.68 Å, where Pb had 8 O at 2.44 to 2.84 Å (of which 5 O are now 3.00 to 3.81 Å away), and lies 0.9 Å off the site. At a charge of +3, it has 4 O at 1.44 to 1.59 Å, where Pb had 8 O at 2.44 to 2.84 Å (of which 4 O are now 3.17 to 4.02 Å away), and lies 1.0 Å off the site, and one O atom has moved 2.4 Å towards the defect's site.", "At a charge of −1 it can rearrange, but the best such structure that was found misses being stable by 0.77 eV where it comes nearest: it has 2 O at 1.64 to 1.68 Å, where Pb had 8 O at 2.44 to 2.84 Å (of which 6 O are now 2.96 to 3.89 Å away), and lies 1.3 Å off the site, and one O atom has moved 0.9 Å off its site.", "The defect's own relaxation in DD-RSH-CAM gained 0.35 eV at +3, 0.04 eV at +2, 0.11 eV at +1, 0.18 eV at 0 and 0.26 eV at −1.", "The following capture's numbers are only for information, and aren't settled, since one of its two states isn't counted as stable. At a charge of +2 the defect can capture a hole from the valence-band top, which frees 2.11 eV. The atoms then rearrange, by 16.9 amu^½ Å in mass-weighted distance, and give 2.62 eV to phonons, which is more than that, so it gives off no light. Of that relaxation, 0.73 eV is the correction for the cell's size, mostly for the ions' polarisation beyond it. The motion and its forces are only those within the cell. An atom moves by 1.5 Å or more, even to the nearest copy of the final structure. By the forces that set off that motion, the phonons' mean energy is 57 meV, and so the Huang–Rhys factor is 46. The two states' parabolas cross 0.02 eV up, which is the classical barrier to capture without light. Any error in DD-RSH-CAM's gap passes into these energies. This capture is at the level (+3/+2), 2.11 eV above the valence-band top and 1.75 eV below the conduction-band bottom. That isn't among the levels above, since the state at a charge of +2 misses being stable by 0.26 eV where it comes nearest. In that state, with one unpaired electron and 58% of the atoms' spin on one P, it has 4 O at 1.66 Å, where Pb had 8 O at 2.44 to 2.84 Å (of which 4 O are now 3.37 Å away), and lies 1.1 Å off the site."]}, "run_times": ["HSE06 single point, with a search for lower states, in our DFT code, 2 runs (60 atoms): 147 to 396 s each on 8 vCPUs (AMD EPYC, Intel Xeon).", "HSE06 relaxation, with a search for lower states, in our DFT code, 7 runs (60 atoms): 192 to 1,352 s each on 8 vCPUs (AMD EPYC, Intel Xeon).", "HSE06 band edges of the host in our DFT code (5 atoms): 8 s on 16 vCPUs (AMD EPYC).", "HSE06 relaxation of the host's own cell in our DFT code (5 atoms): 46 s on 8 vCPUs (Intel Xeon).", "HSE06 band edges of the host in our DFT code (5 atoms): 23 s on 8 vCPUs (Intel Xeon).", "DD-RSH-CAM single point, with a search for lower states, in our DFT code, 2 runs (60 atoms): 292 to 433 s each on 8 vCPUs (AMD EPYC, Intel Xeon).", "DD-RSH-CAM relaxation, with a search for lower states, in our DFT code, 7 runs (60 atoms): 430 to 1,705 s each on 8 vCPUs (AMD EPYC, Intel Xeon).", "DD-RSH-CAM band edges of the host in our DFT code (5 atoms): 13 s on 16 vCPUs (AMD EPYC).", "DD-RSH-CAM relaxation of the host's own cell in our DFT code (5 atoms): 74 s on 8 vCPUs (Intel Xeon).", "DD-RSH-CAM band edges of the host in our DFT code (5 atoms): 29 s on 8 vCPUs (AMD EPYC).", "HSE06 single point of a reference in our DFT code, 2 runs (1 to 4 atoms): 18 to 20 s each on 8 vCPUs (AMD EPYC).", "r²SCAN single point, with a search for lower states, in our DFT code, 4 runs (60 atoms): 33 to 110 s each on 8 vCPUs (AMD EPYC, Intel Xeon).", "r²SCAN single point of a reference in our DFT code, 2 runs (1 to 4 atoms): 3 to 4 s each on 8 vCPUs (AMD EPYC)."]}